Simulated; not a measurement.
{"formula": "C6H4N3NaO3S", "space_group": "P2_1/c", "property": "refractive index and optical absorption", "method": {"name": "r²SCAN+rVV10 by independent particles, moved to HSE06's gap, without excitons, local fields, phonons or spin–orbit coupling", "program": "dft", "known_error": "In our tests on 54 crystals with direct gaps over 1.2 eV, it missed the refractive index measured below the gap by 3% on average, while Abbe numbers were about a quarter too high, and absorption near the edge was often only half the measured."}, "notes": ["Local fields would lower the index and the absorption most for light polarised perpendicular to its layers. In our tests on four layered semiconductors, that index less the one within the layers was 0.2 to 0.6 too high, so a large birefringence may be half the real one, and a small one many times too small or of the wrong sign.", "The remaining notes are on the crystal's structure and ground state.", "The gap in r²SCAN+rVV10 is typically 20 to 30% too narrow, by our tests."], "structure": {"cell": {"a": 17.652, "b": 8.207, "c": 5.813, "beta": 92.23}, "sites": [["Na", "4e", 0.0185, 0.1866, 0.1328], ["C", "4e", 0.1957, 0.5036, 0.2415], ["C", "4e", 0.2117, 0.586, 0.4475], ["C", "4e", 0.2521, 0.0822, 0.6322], ["C", "4e", 0.2847, 0.5842, 0.5437], ["C", "4e", 0.3253, 0.0851, 0.7291], ["C", "4e", 0.3415, 0.0018, 0.9347], ["O", "4e", 0.0539, 0.0558, 0.8113], ["O", "4e", 0.0804, 0.672, 0.0696], ["O", "4e", 0.1005, 0.1067, 0.4308], ["N", "4e", 0.4166, 0.0126, 0.0247], ["N", "4e", 0.4336, 0.5685, 0.6971], ["N", "4e", 0.4567, 0.6371, 0.8533], ["H", "4e", 0.1673, 0.651, 0.5323], ["H", "4e", 0.2385, 0.1472, 0.4738], ["H", "4e", 0.297, 0.6482, 0.7043], ["H", "4e", 0.3701, 0.1518, 0.6483], ["S", "4e", 0.1015, 0.5042, 0.1267]], "relaxed_in": "r²SCAN+rVV10", "starting_structure": "a measured one from the Crystallography Open Database"}, "values": {"refractive_index_at_long_wavelengths": 1.76, "electronic_permittivity": 3.11, "refractive_index_at_589_nm": 1.82, "refractive_index_at_589_nm_by_polarisation": {"along b": 1.65, "at 43° from c": 1.7, "at 45° from a": 2.07}, "birefringence_at_long_wavelengths": 0.353, "birefringence_at_589_nm": 0.421, "abbe_number": 18, "onset_of_direct_absorption_at_1_per_μm_eV": 4.42, "onset_above_band_gap_eV": 0.07, "onset_of_direct_absorption_at_10_per_μm_eV": 4.49, "direct_absorption_at_589_nm_per_μm": 0, "efficiency_of_an_ideal_solar_cell_0.5_μm_thick_by_direct_absorption_percent": 0.0}, "ground_state": {"method": "r²SCAN+rVV10", "program": "dft", "energy_above_hull_meV_per_atom": 307, "magnetic_order": "none"}, "notes_on_the_results": {"notes": ["Every transition is moved up by 0.79 eV, which makes the least direct gap 4.35 eV, as in HSE06. That is also its band gap, to within 0.02 eV.", "The transition across r²SCAN+rVV10's least direct gap, at Γ, is weak: its Kane energy 2|p|²/m is 0.10 eV, as a mean over polarisations. The first transition at that point whose mean Kane energy is 1 eV or more lies 0.13 eV higher.", "Some polarisation reaches 1 per μm at 4.35 eV, and at 4.52 eV all of them do, a spread of 0.17 eV. The first polarisation lies along b and the last at 38° from c, 90° apart.", "Up to 11 eV, the mean ε₂, smoothed by 0.1 eV, has peaks of 7.6 at 4.7 eV, 2.3 at 5.3 eV, 3.3 at 6.4 eV and 1.3 at 7.9 eV.", "The onsets share the error of HSE06's gap. In our tests on crystals other than halides to which it gave 4 to 6 eV, HSE06 missed 14 measured band gaps by 0.4 eV on average, nearly always too narrow, and 28 edges of absorption by as much, either way."]}, "run_times": {"this_property": ["HSE06 single point with band energies (72 atoms, 8 k-points, bands at 4 k-points): 37 s on 32 vCPUs (AMD EPYC).", "r²SCAN+rVV10 single point with independent-particle optics (72 atoms, 24 k-points, 12-point k-mesh for the optics, 343 bands, k·p interpolation between the k-points): 67 s on 16 vCPUs (AMD EPYC).", "r²SCAN+rVV10 single point with independent-particle optics (72 atoms, 24 k-points, 1 k-point for the optics, 115 empty bands): 43 s on 16 vCPUs (AMD EPYC).", "Together these used 49 vCPU-minutes."]}}